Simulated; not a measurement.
{"formula": "BaErReN4", "space_group": "P2_1/m", "property": "band gap", "method": {"name": "HSE06, without phonons or spin–orbit coupling, but for the values that name the coupling", "program": "our DFT code", "known_error": "In our tests on six semiconductors with 4f electrons in the core, HSE06's gap was narrower than the measured one, mostly an edge of absorption, by 0.35 eV on average and by up to 0.6."}, "notes": ["HSE06's band edges were sought on its k-mesh, at points where the ground state's bands lie at or near their edges, and where its own levels pointed to a narrower gap. So a place that symmetry doesn't fix is usually taken from those bands, and is only rough.", "Real 4f levels can lie within the gap, and absorb light below it.", "Coordinates of k are in the reciprocal axes of the conventional cell.", "The remaining notes are on the crystal's structure and ground state.", "Er is calculated as trivalent, with its 4f electrons held in the core, so their moment and levels are left out. Its PAW file is pslibrary's, regenerated with an added f projector that was set by agreement with VASP.", "The ground state's values with spin–orbit coupling are our DFT code's without it, plus the changes that VASP finds in r²SCAN, since our DFT code can't add it with our PAW files that hold 4f electrons in the core."], "structure": {"cell": {"a": 5.85, "b": 5.918, "c": 7.379, "beta": 106.97}, "sites": [["Ba", "2e", 0.2194, 0.25, 0.4311], ["Er", "2e", 0.3004, 0.25, 0.9596], ["Re", "2e", 0.7556, 0.25, 0.8364], ["N", "2e", 0.9461, 0.25, 0.6815], ["N", "2e", 0.9548, 0.25, 0.0687], ["N", "4f", 0.4497, 0.5103, 0.196]], "relaxed_in": "r²SCAN", "starting_structure": "a calculated one from the Alexandria database"}, "values": {"band_gap_eV": 3.17, "gap_type": "indirect", "valence_top_at": "zone-boundary point k = (0.5, 0, 0)", "conduction_bottom_at": "near k = (0.14, 0, −0.02)", "least_direct_gap_eV": 3.23, "least_direct_gap_at": "near k = (0.24, 0, 0.02)", "band_gap_with_spin_orbit_eV": 3.14, "least_direct_gap_with_spin_orbit_eV": 3.21}, "ground_state": {"method": "r²SCAN", "program": "our DFT code", "energy_above_hull_meV_per_atom": 0, "band_gap_eV": 2.47, "band_gap_with_spin_orbit_eV": 2.44, "magnetic_order_without_4f_moments": "none"}, "notes_on_the_results": {"notes": ["The gap with spin–orbit coupling is HSE06's, less the 0.03 eV that the coupling takes from the gap in VASP's r²SCAN on this structure. That is only an estimate. The least direct gap with it is estimated in the same way. The coupling can't be added in our DFT code, since our PAW files with 4f electrons in the core are only scalar-relativistic."]}, "run_times": {"this_property": ["Our DFT code, HSE06 single point with band energies (14 atoms, 36 k-points, bands at 8 k-points): 2.5 min on 16 vCPUs (Intel Xeon)."]}}